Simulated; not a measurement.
{"title": "CH₂F₂ breaking the Si–O back bond of (*O)₂SiF₂, on amorphous SiO₂ with 4.1 OH per nm² (after 1 HF), at site 1", "sort": "cleavage of a back bond", "process": "chemical etching, by neutral molecules or atoms in a vacuum, with no ions, light or solvent", "equation": "(*O)₂SiF₂ + CH₂F₂(g) → (*O)SiF₃ + *OCH₂F", "notation": "A star marks an atom that is bound to the rest of the solid, a dot a dangling bond, and (g) one molecule or atom in the gas.", "surface": "amorphous SiO₂ with 4.1 OH per nm². On the reacting Si atom, F took the place of OH. The surface had already been through (*O)₃SiF + HF(g) → (*O)₂SiF₂ + *OH. Each earlier step gave the lowest such product that a search found, whatever its barrier. The values are those of this slab's site 1 alone, and a glass's other sites can differ widely, even with the same formula.", "molecules": ["CH₂F₂, difluoromethane"], "series": [{"series": "A molecule breaks one of a surface atom's bonds (the proton's relay: none; the surface: amorphous SiO₂ with 4.1 OH per nm²; the site: 1; the bond: to *O (a back bond); the atom's end groups: F₂; the atom's bonds to the solid: 2; the earlier steps: 1 × HF)", "what_changes": "the etchant", "here": "CH₂F₂"}, {"series": "A molecule breaks one of a surface atom's bonds (the etchant: CH₂F₂; the proton's relay: none; the atom's end groups: F₂; the atom's bonds to the solid: 2; the earlier steps: 1 × HF; the kind of bond: one to the solid)", "what_changes": "the surface and its site", "here": "amorphous SiO₂ with 4.1 OH per nm²; site 1; (*O)₂SiF₂; bond to *O (a back bond)"}, {"series": "A molecule breaks one of a surface atom's bonds (the etchant: CH₂F₂; the proton's relay: none; the surface: amorphous SiO₂ with 4.1 OH per nm²; the site: 1; the atom's end groups at first: F; the kind of bond: one to the solid; the earlier steps' gas: HF)", "what_changes": "the number of earlier steps on that atom", "here": "1, (*O)₂SiF₂, bond to *O (a back bond)"}], "method": {"slab": "The slab was cut from a glass that the learned potential PET-MAD-S 1.6 quenched from the melt, and that r²SCAN+rVV10 relaxed to zero stress. Its lower part is held, and the cut bonds there are capped with H or OH. That potential chose which silanols to condense, and annealed the top, and r²SCAN+rVV10 then chose among several forms. For this record DFT relaxed all but the 34 held atoms of the slab's 102 (Si₂₉H₁₂O₅₉F₂), in a periodic cell of 12.05 by 12.04 Å at 91° (1.45 nm²) that is 25 Å high. The cell's sides and the held atoms' places were set beforehand, with our DFT code, another plane-wave PAW code.", "dft": "Plane-wave PAW DFT in VASP 6.6.1, with a cutoff of 500 eV, the Γ point alone, Gaussian smearing of 0.01 eV and a dipole correction. Each gas is one molecule in a box, at the same cutoff. The PAW datasets are VASP's C_GW_new, F_GW_new, H_GW, O_GW_new and Si, whose projectors are applied in real space on slabs. Structures were converged on r²SCAN+rVV10's own forces, to 0.03 eV/Å unless a doubt says otherwise, by our optimiser, in which a learned potential only chooses the next point. Each energy is then a single point from a fresh start, with its total moment held at a whole number. Where a closed shell on a slab had orbitals that polarise easily, or a narrow gap, a start with opposed moments was tried too, and a triplet if that won, if the gap was narrow or, in r²SCAN+rVV10, if one atom had filled and empty levels close together. A molecule with a small gap was tried at other total moments. Other methods began from r²SCAN+rVV10's moments, and on a slab kept an open shell's total. The lowest state is given, and that search can miss a lower one. The values in HSE06-D3(BJ), rev-vdW-DF2 and RPBE are such single points on r²SCAN+rVV10's structures, and not those methods' own minima or saddles. RPBE has no dispersion term, so can put a state that dispersion binds, as it does a large adsorbed molecule, far too high. The values on a finer k-mesh are single points on the same structures. Short launches in RPBE start each run, seed its spins, and print the charges of r²SCAN+rVV10's orbitals, which they then hold still. Their energies and forces, of which VASP can warn, aren't used. HSE06's exact exchange is on VASP's coarser grid (PRECFOCK = Fast), which by an estimate puts about 1% of such cases off by 0.02 to 0.05 eV, or over 10% of a small value.", "search": "Paths were searched with the potential PET-MAD (PET-MAD-S 1.6, learned from r²SCAN without spin), with D3(BJ) added. From 2 choices of reacting atoms it relaxed 204 poses with the bonds half made, tried to climb from 31 of them to saddles, and drove the bonds from 16 other starts, and found 27 paths, repeats included. 7 of the lowest paths were then tried in DFT. The record gives one that runs downhill from the gas if there is one, and otherwise the lowest, preferring those without side reactions. Each saddle has a negative curvature in DFT, and was followed down on both sides. A lower path, or another reaction altogether, may exist. Any barrier between the gas and the path's start wasn't searched for in DFT. Beside those counts, a second search from 34 new starts, with another learned potential, offered DFT two further paths. The path that is given came from it. The lowest product was also sought by a second search, from new starts.", "clusters": "A value “on a cluster” is the slab's in HSE06-D3(BJ), plus the named method's less HSE06-D3(BJ)'s on CH6F4O2Si2, which is cut from each structure around the reacting atoms, with H on its 4 cut bonds. A gas is its own cluster. Those runs are PySCF's, all-electron and scalar-relativistic (X2C), with density fitting and no counterpoise correction. The functionals are in x2c-TZVPPall with added diffuse functions, and the VV10 and rVV10 terms are evaluated on densities that were converged without them. CCSD(T) is on restricted Hartree–Fock orbitals in x2c-TZVPPall, with a frozen core, and without the empty natural orbitals that MP2 and HSE06 hardly fill. MP2 adds those orbitals and the step to x2c-QZVPPall with diffuse functions, without extrapolating. Whatever the cluster leaves out, such as most of a molecule's binding by dispersion, stays the hybrid's. As a test of the cut, the change from r²SCAN+rVV10 to HSE06-D3(BJ) in the barrier differs by 0.06 eV between cluster and slab, or 2% of that value. In six steps of deposition, ωB97M-V's values on a cluster lay a mean 0.07 eV (6%) from its values on the whole slab in our DFT code, mostly binding more, and 0.19 eV (25%) for one adsorption.", "zero_point_terms": "They are harmonic, from the vibrations of 11 atoms at and around the reacting bonds, with all the others held. DFT's are from central differences of 0.03 Å, which soften the turning of an X–H, so that a free H₂'s or HF's reads up to about 200i cm⁻¹. "}, "known_errors": ["Where 17 saddles from the same search were set against experiments, mostly for small molecules on silicon and metals, r²SCAN+rVV10's energy from the gas was off by 0.38 eV on average (70% of their mean size), and too low in 16. Against seven measured activation energies of eliminations from silanes, halodisilanes and germanes in the gas, r²SCAN+rVV10 with zero-point terms was off by 0.18 eV on average (8%), and missed our mark on the changes between like reactions (0.28 eV off, or about 100% of their mean size). On those molecules ωB97M-V (7%) and CCSD(T) (5%) met our marks. The highest step of one atom's removal didn't predict the measured activation energies of eight whole etches of Si and SiO₂, and missed our mark. Three of those, all by halogens or their atoms, had a stage for which no path to a stable product was found, and the other five were off by 0.8 eV on average (about 80%). These checks, and any counts of repeated searches, are from calculations in our DFT code, another code. The quickest 26 of 28 steps that were searched afresh in both codes had the same sort of outcome, though in one a search found only a part of the path. Their r²SCAN+rVV10 barriers and other energies differed by a mean 0.018 eV (under 2%), and by at most 0.05 eV but for two reaction energies (0.13 and 0.28 eV), whose searches probably found different products. The other 2 weren't compared.", "In a random 44 steps with a whole barrier, a harder search from another seed moved that by a mean 0.04 eV (3%), and lowered no highest saddle by over 0.05 eV, but in two it found only a barrier 0.3 or 0.5 eV (5 or 48%) higher. Of eight with a partial or stray path, it lowered one by 1.05 eV (75% of those barriers' mean). Of 11 with no barrier, it gave a saddle in one. ", "Energies are electronic ones, extrapolated to no smearing, with no zero-point, thermal or entropy terms and no spin–orbit coupling. They hold for this slab and coverage, and the slab's size wasn't varied for this case.", "A surface that earlier steps prepared may not be in its lowest form. "], "doubts": ["This is one patch of 1.5 nm² of one glass, whose sites differ from each other and from other patches'. It has strained small rings, and hollows about 5 Å deep."], "reacting_bonds": {"mechanism_searched": "The reacting Si atom gains F, and the O atom from which it parts gains CH₂F.", "site_and_mechanism": "directly", "bonds_to_form": ["Si74–F106", "O77–C103"], "bonds_to_break": ["F106–C103", "Si74–O77"]}, "outcome": "One saddle was found on the path.", "values": [{"quantity": "barrier", "definition": "The energy of the saddle less that of the path's start.", "eV": {"r²SCAN+rVV10": 2.3, "CCSD(T) on a cluster": 2.64, "HSE06-D3(BJ)": 2.58, "rev-vdW-DF2": 2.24, "RPBE": 2.66, "ωB97M-V on a cluster": 2.49, "r²SCAN+rVV10 on a finer k-mesh": 2.3}, "agreement": "The slab's 3 methods with dispersion span 0.34 eV, or 15% of r²SCAN+rVV10's value.", "zero_point_term_to_add_eV": {"r²SCAN+rVV10": -0.05}}, {"quantity": "saddle's energy from the gas", "definition": "The energy of the saddle less that of the reactants apart. It's negative where the saddle lies below the gas's level.", "eV": {"r²SCAN+rVV10": 1.82, "CCSD(T) on a cluster": 2.19, "HSE06-D3(BJ)": 2.13, "rev-vdW-DF2": 1.79, "RPBE": 2.6, "ωB97M-V on a cluster": 2.04, "r²SCAN+rVV10 on a finer k-mesh": 1.82}, "agreement": "The slab's 3 methods with dispersion agree on the sign, and span 0.34 eV, or 19% of r²SCAN+rVV10's value. RPBE, without dispersion, has the same sign as r²SCAN+rVV10.", "zero_point_term_to_add_eV": {"r²SCAN+rVV10": -0.03}}, {"quantity": "reverse barrier", "definition": "The energy of the saddle less that of the path's end.", "eV": {"r²SCAN+rVV10": 2.28, "CCSD(T) on a cluster": 2.61, "HSE06-D3(BJ)": 2.48, "rev-vdW-DF2": 2.2, "RPBE": 2.64, "ωB97M-V on a cluster": 2.44, "r²SCAN+rVV10 on a finer k-mesh": 2.28}, "agreement": "The slab's 3 methods with dispersion span 0.28 eV, or 12% of r²SCAN+rVV10's value.", "zero_point_term_to_add_eV": {"r²SCAN+rVV10": -0.07}}, {"quantity": "adsorption energy", "definition": "The energy of the path's start less that of the reactants apart. It's negative where the gas binds, before it reacts. Only places near the reacting sites were searched.", "eV": {"r²SCAN+rVV10": -0.48, "CCSD(T) on a cluster": -0.44, "HSE06-D3(BJ)": -0.45, "rev-vdW-DF2": -0.45, "RPBE": -0.06, "ωB97M-V on a cluster": -0.45, "r²SCAN+rVV10 on a finer k-mesh": -0.48}, "agreement": "The slab's 3 methods with dispersion agree on the sign, and span 0.03 eV, or 6% of r²SCAN+rVV10's value. RPBE, without dispersion, has the same sign as r²SCAN+rVV10.", "zero_point_term_to_add_eV": {"r²SCAN+rVV10": 0.02}}, {"quantity": "reaction energy", "definition": "The energy of the path's end less that of the reactants apart. It's negative where the step releases energy. The product is the minimum in which this path ends, and may not be the lowest.", "eV": {"r²SCAN+rVV10": -0.46, "CCSD(T) on a cluster": -0.41, "HSE06-D3(BJ)": -0.36, "rev-vdW-DF2": -0.41, "RPBE": -0.04, "ωB97M-V on a cluster": -0.4, "r²SCAN+rVV10 on a finer k-mesh": -0.46}, "agreement": "The slab's 3 methods with dispersion agree on the sign, and span 0.10 eV, or 22% of r²SCAN+rVV10's value. RPBE, without dispersion, has the same sign as r²SCAN+rVV10.", "zero_point_term_to_add_eV": {"r²SCAN+rVV10": 0.04}}, {"quantity": "reaction energy to the lowest product found", "definition": "The same equation's energy, to the lowest product of a separate search over sites and conformers, which a learned potential proposed and DFT relaxed. No path to that product was calculated. This case's series take this value. Its route or site: directly. In it Si74 is bonded to F100, F106, F101 and O77; O78 is bonded to C103 and Si71; C103 is bonded to H104, H105, F107 and O78; F106 is bonded to Si74.", "eV": {"r²SCAN+rVV10": -0.57, "HSE06-D3(BJ)": -0.51, "rev-vdW-DF2": -0.52, "RPBE": -0.12, "r²SCAN+rVV10 on a finer k-mesh": -0.57}, "agreement": "The slab's 3 methods with dispersion agree on the sign, and span 0.06 eV, or 11% of r²SCAN+rVV10's value. RPBE, without dispersion, has the same sign as r²SCAN+rVV10."}], "rate_constants": {"about": "log₁₀ of rates in s⁻¹ over one saddle at one site, by harmonic transition-state theory. Each takes its method's energies, and r²SCAN+rVV10's quantum vibrations of the atoms that the zero-point terms cover, with those under 50 cm⁻¹ raised to that. The spread is that of the methods with dispersion. It isn't the whole error, since tunnelling, other paths, anharmonic motion and the other atoms' entropy are left out. None is given where a barrier is too low for the theory, or from a molecule that the method binds by under 3kT. They haven't been checked against measurements, and aren't rates of growth or etching.", "tables": [{"of": "From the gas over the saddle. It's for a free site and an ideal gas at 1 Torr, and holds while adsorbed molecules mostly desorb again. None is given where they would mostly fill the site.", "rates": [{"celsius": 25, "log10_per_second": {"r²SCAN+rVV10": -29.7, "CCSD(T) on a cluster": -36.0, "HSE06-D3(BJ)": -34.9, "rev-vdW-DF2": -29.3, "RPBE": -42.9, "ωB97M-V on a cluster": -33.4}, "spread_in_decades": 6.7}, {"celsius": 250, "log10_per_second": {"r²SCAN+rVV10": -16.4, "CCSD(T) on a cluster": -20.0, "HSE06-D3(BJ)": -19.4, "rev-vdW-DF2": -16.2, "RPBE": -23.9, "ωB97M-V on a cluster": -18.6}, "spread_in_decades": 3.8}, {"celsius": 600, "log10_per_second": {"r²SCAN+rVV10": -9.1, "CCSD(T) on a cluster": -11.3, "HSE06-D3(BJ)": -10.9, "rev-vdW-DF2": -9.0, "RPBE": -13.6, "ωB97M-V on a cluster": -10.4}, "spread_in_decades": 2.3}]}, {"of": "From the path's start over the saddle. The molecule can desorb instead, so this doesn't rank gases by how readily they react.", "rates": [{"celsius": 25, "log10_per_second": {"r²SCAN+rVV10": -26.4, "CCSD(T) on a cluster": -32.2, "HSE06-D3(BJ)": -31.2, "rev-vdW-DF2": -25.6, "RPBE": null, "ωB97M-V on a cluster": -29.7}, "spread_in_decades": 6.6}, {"celsius": 250, "log10_per_second": {"r²SCAN+rVV10": -10.2, "CCSD(T) on a cluster": -13.5, "HSE06-D3(BJ)": -12.9, "rev-vdW-DF2": -9.7, "RPBE": null, "ωB97M-V on a cluster": -12.1}, "spread_in_decades": 3.8}, {"celsius": 600, "log10_per_second": {"r²SCAN+rVV10": -1.5, "CCSD(T) on a cluster": -3.5, "HSE06-D3(BJ)": -3.1, "rev-vdW-DF2": -1.2, "RPBE": null, "ωB97M-V on a cluster": -2.6}, "spread_in_decades": 2.3}]}, {"of": "Backwards from the path's end over the saddle.", "rates": [{"celsius": 25, "log10_per_second": {"r²SCAN+rVV10": -25.7, "CCSD(T) on a cluster": -31.3, "HSE06-D3(BJ)": -29.2, "rev-vdW-DF2": -24.4, "RPBE": -31.8, "ωB97M-V on a cluster": -28.4}, "spread_in_decades": 6.9}, {"celsius": 250, "log10_per_second": {"r²SCAN+rVV10": -9.6, "CCSD(T) on a cluster": -12.8, "HSE06-D3(BJ)": -11.6, "rev-vdW-DF2": -8.9, "RPBE": -13.1, "ωB97M-V on a cluster": -11.2}, "spread_in_decades": 3.9}, {"celsius": 600, "log10_per_second": {"r²SCAN+rVV10": -1.0, "CCSD(T) on a cluster": -2.9, "HSE06-D3(BJ)": -2.2, "rev-vdW-DF2": -0.5, "RPBE": -3.0, "ωB97M-V on a cluster": -1.9}, "spread_in_decades": 2.4}]}]}, "states": {"about": "All of these are r²SCAN+rVV10's, unless a key names another method. An atom's number is its place in the cell, and a bonded neighbour is any atom within about 1.3 times the sum of the covalent radii, which at a saddle can be a mere contact. Energies count from the surface before the step, with any arriving gas far away. An imaginary wavenumber is from DFT's curvature along a direction that the optimiser's model gave, so its size is roughly a lower limit. Stiff vibrations are the harmonic ones above 1300 cm⁻¹, of the atoms around the reacting bonds alone. A slab's gap and edges are those of the whole thin slab at its k-points, surface states and underside included, so they aren't the material's own. Where a molecule has no bound empty level, its LUMO is a state of its box. The dipole is the whole cell's, and is positive where its positive end is on top. Bader's charges are from VASP's smooth valence density, in basins that critic2 found, and in tests lay up to 0.23 e from those of our DFT code (about 6% of Si's, and 10% of H's). ", "in_order": [{"state": "the surface before the step", "is": "a minimum", "lengths_Å": {"Si74–O77": 1.61}, "bonded_neighbours_Å": {"Si74": "F100 1.57, F101 1.58, O78 1.60, O77 1.61", "O77": "Si74 1.61, Si69 1.62"}, "bader_charges_e": {"Si74": 3.27, "O77": -1.62}, "gap_eV": {"r²SCAN+rVV10": 6.33, "HSE06-D3(BJ)": 7.42}, "band_edges_from_the_vacuum_eV": {"r²SCAN+rVV10": {"highest_filled": -8.03, "lowest_empty": -1.7}, "HSE06-D3(BJ)": {"highest_filled": -8.96, "lowest_empty": -1.54}}, "dipole_e_Å": -0.29, "angles_deg": {"Si74–O77–Si69": 133}}, {"state": "the arriving gas", "is": "a molecule of CH₂F₂", "lengths_Å": {"F106–C103": 1.36}, "stiff_vibrations_per_cm": [1437, 1518, 3028, 3103], "bonded_neighbours_Å": {"C103": "H104 1.09, H105 1.09, F106 1.36, F107 1.36", "F106": "C103 1.36"}, "bader_charges_e": {"C103": 1.16, "F106": -0.67}, "homo_lumo_gap_eV": {"r²SCAN+rVV10": 8.4, "HSE06-D3(BJ)": 9.16}}, {"state": "the path's start", "is": "a minimum", "energy_eV": -0.48, "lengths_Å": {"Si74–F106": 5.31, "O77–C103": 4.71, "F106–C103": 1.35, "Si74–O77": 1.61}, "stiff_vibrations_per_cm": [1430, 1512, 3057, 3150], "bonded_neighbours_Å": {"Si74": "F100 1.57, F101 1.58, O78 1.59, O77 1.61", "O77": "Si74 1.61, Si69 1.62", "C103": "H105 1.09, H104 1.09, F106 1.35, F107 1.40", "F106": "C103 1.35"}, "bader_charges_e": {"Si74": 3.27, "O77": -1.62, "C103": 1.09, "F106": -0.67, "sum over the atoms from the gas": 0.0}, "gap_eV": {"r²SCAN+rVV10": 6.37, "HSE06-D3(BJ)": 7.51}, "dipole_e_Å": -0.62}, {"state": "the saddle", "is": "a saddle", "energy_eV": 1.82, "lengths_Å": {"Si74–F106": 1.69, "O77–C103": 2.3, "F106–C103": 2.26, "Si74–O77": 1.72}, "angles_deg": {"C103–F106–Si74": 110, "O77–Si74–F106": 83, "F106–C103–O77": 60, "Si74–O77–C103": 107}, "imaginary_wavenumber_per_cm": 251, "stiff_vibrations_per_cm": [1343, 1530, 2996, 3222], "bonded_neighbours_Å": {"Si74": "F100 1.59, F101 1.65, F106 1.69, O78 1.70, O77 1.72", "O77": "Si69 1.63, Si74 1.72", "C103": "H104 1.09, H105 1.10, F107 1.27", "F106": "Si74 1.69"}, "bader_charges_e": {"Si74": 3.29, "O77": -1.53, "C103": 0.79, "F106": -0.81, "sum over the atoms from the gas": -0.07}, "gap_eV": {"r²SCAN+rVV10": 2.66, "HSE06-D3(BJ)": 3.94}, "dipole_e_Å": -0.34}, {"state": "the path's end", "is": "a minimum", "energy_eV": -0.46, "lengths_Å": {"Si74–F106": 1.58, "O77–C103": 1.4, "F106–C103": 3.09, "Si74–O77": 3.01}, "stiff_vibrations_per_cm": [1426, 1515, 3028, 3145], "bonded_neighbours_Å": {"Si74": "F100 1.56, F101 1.57, F106 1.58, O78 1.59", "O77": "C103 1.40, Si69 1.63", "C103": "H105 1.09, H104 1.10, F107 1.38, O77 1.40", "F106": "Si74 1.58"}, "bader_charges_e": {"Si74": 3.29, "O77": -1.4, "C103": 1.1, "F106": -0.84, "sum over the atoms from the gas": -0.25}, "gap_eV": {"r²SCAN+rVV10": 6.27, "HSE06-D3(BJ)": 7.35}, "dipole_e_Å": -0.33}]}, "structures": {"about": "Positions in Å of the reacting groups and the atoms that hold them, with the vacuum along +z. The minima and saddles are r²SCAN+rVV10's. The slab is periodic in its plane, so two bonded atoms may be printed a cell apart.", "the path's start": "Si69 6.32 -1.00 14.38; Si74 8.03 0.66 16.12; O77 6.88 0.36 15.04; O78 9.49 0.26 15.60; F100 7.74 -0.12 17.46; F101 7.98 2.19 16.48; C103 2.86 2.81 15.23; H104 2.97 1.73 15.14; H105 3.28 3.38 14.40; F106 3.40 3.23 16.39; F107 1.50 3.10 15.29", "the saddle": "Si69 6.33 -0.99 14.41; Si74 7.94 1.07 16.03; O77 6.68 0.48 15.03; O78 9.03 0.02 15.25; F100 7.85 0.37 17.45; F101 9.10 2.24 16.09; C103 4.91 1.93 15.25; H104 4.49 0.93 15.22; H105 5.44 2.44 14.44; F106 6.84 2.32 16.34; F107 4.44 2.65 16.19", "the path's end": "Si69 6.29 -0.89 14.41; Si74 8.93 0.87 16.93; O77 6.61 0.59 15.03; O78 9.51 0.25 15.58; F100 7.92 -0.10 17.60; F101 10.10 1.14 17.94; C103 5.59 1.50 15.33; H104 4.79 1.48 14.58; H105 6.03 2.49 15.42; F106 8.24 2.27 16.71; F107 5.04 1.17 16.55"}, "run_times": ["search for the lowest product with the learned potential PET-MAD and D3(BJ), 2 runs (102 to 107 atoms): 598 to 700 s each on 16 vCPUs (AMD EPYC, Intel Xeon).", "relaxations with the learned potential PET-MAD and D3(BJ) (102 atoms): 377 s on 8 vCPUs (AMD EPYC).", "search for the step's paths with the learned potential PET-MAD and D3(BJ) (107 atoms): 5,987 s on 16 vCPUs (AMD EPYC).", "starts for a second search with the learned potential PET-MAD and D3(BJ) (107 atoms): 426 s on 8 vCPUs (AMD EPYC).", "searches for saddles and their ends with a learned potential, and not DFT (107 atoms): 58 s on one shared H100.", "single points on a second search's paths with the learned potential PET-MAD and D3(BJ) (107 atoms): 150 s on 4 vCPUs (AMD EPYC).", "first guesses at the step's saddles with the learned potential PET-MAD and D3(BJ) (107 atoms): 642 s on 16 vCPUs (AMD EPYC).", "relaxations with a learned potential, and not DFT (107 atoms): 60 s on one shared H100.", "checks of the proposed structures with the learned potential PET-MAD and D3(BJ) (107 atoms): 49 s on 8 vCPUs (AMD EPYC).", "single points of a molecule or a capped cluster in HSE06-D3(BJ), ωB97M-V, r²SCAN+rVV10, in a triple-zeta basis, in PySCF, 5 runs (5 to 15 atoms): 31 to 162 s each on 8 vCPUs (AMD EPYC, Intel Xeon).", "CCSD(T) of a molecule or a capped cluster in a triple-zeta basis, with MP2 in a quadruple-zeta one, in PySCF, 2 runs (5 to 10 atoms): 20 to 88 s each on 8 vCPUs (AMD EPYC, Intel Xeon).", "CCSD(T) of a molecule or a capped cluster in a triple-zeta basis, with MP2 in a quadruple-zeta one, in PySCF, 3 runs (15 atoms): 573 to 763 s each on 16 vCPUs (AMD EPYC, Intel Xeon)."]}